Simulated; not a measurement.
{"formula": "K2Al2Si3O10", "space_group": "Fdd2", "property": "relaxed structure and formation energy", "method": {"name": "r²SCAN", "program": "dft", "known_error": "On oxides and halides in our tests, it missed measured formation enthalpies by 0.07 eV per atom and volumes by 1% on average. Its competing phases and elements may have used any of our builds. Put on one zero, their energies agreed within 0.13 meV per atom in nine of ten, but about one magnetic run in fifty ended in another state."}, "notes": ["The hull is built from a list of measured and predicted phases of these elements, in the same method. Most of those were relaxed by a learned potential and then loosely by DFT, which in a few left the potential's cell as it was.", "A label such as Si1 counts that element's sites, in the structure's order.", "The formation energy is relative to bcc K, fcc Al, diamond Si and O₂ molecules.", "Our list of phases has no other structure of this formula, so none was compared.", "The gap in r²SCAN is typically 20 to 30% too narrow, by our tests."], "structure": {"cell": {"a": 16.891, "b": 18.171, "c": 6.496}, "sites": [["K", "16b", 0.0504, 0.1836, 0], ["Al", "16b", 0.035, 0.0977, 0.4847], ["Si", "8a", 0, 0, 0.8671], ["Si", "16b", 0.1063, 0.4716, 0.7427], ["O", "16b", 0.0422, 0.0637, 0.7353], ["O", "16b", 0.0524, 0.1936, 0.476], ["O", "16b", 0.0613, 0.4193, 0.9046], ["O", "16b", 0.0671, 0.4613, 0.5121], ["O", "16b", 0.1015, 0.057, 0.3095]], "relaxed_in": "r²SCAN", "before_relaxation": {"source": "a calculated one from the Materials Project", "space_group": "Fdd2", "cell": {"a": 17.295, "b": 18.551, "c": 6.654}, "sites": [["K", "16b", 0.0412, 0.1874, 0], ["Al", "16b", 0.0352, 0.0978, 0.4773], ["Si", "8a", 0, 0, 0.8586], ["Si", "16b", 0.1057, 0.4717, 0.7346], ["O", "16b", 0.0284, 0.0693, 0.7291], ["O", "16b", 0.0551, 0.1918, 0.4693], ["O", "16b", 0.055, 0.4149, 0.8639], ["O", "16b", 0.0737, 0.4745, 0.4989], ["O", "16b", 0.1058, 0.0524, 0.3314]]}}, "values": {"formation_energy_eV_per_atom": -3.01, "energy_above_hull_meV_per_atom": 23, "cohesive_energy_eV_per_atom": 6.03, "band_gap_eV": 5.47, "gap_is_direct": true, "least_direct_gap_eV": 5.47, "density_g_per_cm3": 2.51, "volume_Å3_per_atom": 14.66, "magnetic_order": "none", "dimensions_of_bonding": 3, "is_polar": true, "nearest_neighbours_Å": {"Si–O": 1.61, "Al–O": 1.74, "K–O": 2.78}, "neighbours": {"K": "10 O at 2.78 to 3.56 Å, 1 Al at 3.52 Å and 5 Si at 3.55 to 3.72 Å [1 more O at 3.74 Å]", "Al": "4 O at 1.74 to 1.77 Å [AlO₄ tetrahedron, angles 106 to 114°]", "Si1 and Si2": "4 O at 1.61 to 1.65 Å [SiO₄ tetrahedron, angles 106 to 116°]", "O1": "1 Si at 1.61 Å, 1 Al at 1.75 Å (Si–O–Al 136°) and 2 K at 2.78 and 3.56 Å", "O2": "1 Si at 1.63 Å, 1 Al at 1.77 Å (Si–O–Al 118°) and 3 K (1 at 2.83, 1 at 3.10 and 1 at 3.41 Å)", "O3": "1 Si at 1.61 Å, 1 Al at 1.74 Å (Si–O–Al 138°) and 1 K at 3.25 Å", "O4": "2 Si at 1.63 and 1.65 Å (139° apart) and 2 K at 2.86 and 3.30 Å", "O5": "1 Si at 1.61 Å, 1 Al at 1.76 Å (Si–O–Al 128°) and 2 K at 3.17 and 3.39 Å"}, "shortest_distances_of_other_pairs_Å": {"Al–Si": 2.9, "Si–Si": 3.07, "Al–Al": 3.74}, "lowest_mixture_of_other_formulas": [{"formula": "KAlSiO4", "space_group": "P31c", "share_of_atoms": 0.618, "formation_energy_eV_per_atom": -3.024, "structure_is_from": "the Materials Project"}, {"formula": "KAlSi3O8", "space_group": "P-1", "share_of_atoms": 0.382, "formation_energy_eV_per_atom": -3.047, "structure_is_from": "the Materials Project"}], "energy_above_that_mixture_meV_per_atom": 23}, "notes_on_the_results": {"notes": ["DFT reaches this structure both by itself and after a learned potential has taken the relaxation's first steps. No distortion of lower symmetry was looked for, except any that an order of spins or orbitals brings, so the crystal may be unstable against one.", "Through its 4 O, Al shares corners with 4 Si. Through its 4 O, Si1 shares corners with 2 Al and 2 Si (Si–O–Si 139°). Through its 4 O, Si2 shares corners with 3 Al and 1 Si (Si–O–Si 139°). That count leaves out K.", "No moments survive from a start with parallel spins.", "The band gap is direct, at Γ."]}, "run_times": {"relaxation_and_ground_state": ["The learned potential PET-MAD, first guess at the structure, which DFT may not use (34 atoms): 16 s on 4 vCPUs (AMD EPYC).", "r²SCAN single point, 3 runs (34 atoms): from 16 s (24 k-points, spin-polarised) to 17 s (81 k-points) on 16 vCPUs (AMD EPYC), summing to 50 s.", "r²SCAN relaxation, 2 runs (34 atoms): 24 s (24 k-points, 9 steps) and 25 s (3×3×3 k-mesh, 12 steps) on 16 vCPUs (AMD EPYC).", "r²SCAN single point with band energies (34 atoms, 24 k-points, bands at 45 k-points): 32 s on 16 vCPUs (AMD EPYC).", "r²SCAN single point with band energies (34 atoms, 24 k-points, bands at 4 k-points): 26 s on 4 vCPUs (AMD EPYC).", "Together these used 38 vCPU-minutes."]}}